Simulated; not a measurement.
{"formula": "GeS2", "space_group": "P4_2/nmc", "property": "point defect", "of": {"defect": "F on S's site"}, "method": {"name": "HSE06 supercell at one k-point, with the atoms held where r²SCAN+rVV10 left them after a search in PBEsol, and corrected for its size", "program": "VASP 6.6.1, with our DFT code for the band gap and the permittivities, and pydefect 0.10.1 for the correction"}, "notes": ["Charges from +1 to −1 were calculated, in a supercell of 48 atoms whose images lie 9.8 Å apart. There, at one mean-value k-point, away from Γ, VASP relaxed ten defect structures with PBEsol, and then, with r²SCAN+rVV10, the best at each charge that the defect held. A relaxation stops, often at its first step in the second functional, once it is predicted to gain under 4 meV more in the first or 8 meV in the second, and that gain is counted. One that runs out of steps may have up to 50 meV left. The size correction (after Kumagai and Oba) uses a static permittivity of 5.2 to 10.1 by axis.", "Only the nearest neighbours are listed, so longer bonds may be left out.", "The remaining notes are on the crystal's structure and ground state.", "A real form can lie above another if it is made at high pressure or temperature. DFT can also misrank two forms, as r²SCAN puts rutile above anatase, and hcp Co above bcc.", "The gap in r²SCAN+rVV10 is typically 20 to 30% too narrow, by our tests."], "caution": "The crystal's structure or ground state is in some doubt; see the notes after the results.", "values": {"host_band_gap_eV": 2.26, "stable_charges": [1, 0, -1], "transition_levels": [{"charges": "+1/0", "above_valence_band_eV": 0.98, "below_conduction_band_eV": 1.28}, {"charges": "0/-1", "above_valence_band_eV": 1.4, "below_conduction_band_eV": 0.86}]}, "structure": {"origin_choice": 2, "cell": {"a": 3.476, "c": 11.006}, "sites": [["Ge", "2a", 0.75, 0.25, 0.75], ["S", "4d", 0.25, 0.25, 0.1221]], "relaxed_in": "r²SCAN+rVV10", "starting_structure": "a calculated one from the Materials Project"}, "ground_state": {"method": "r²SCAN+rVV10", "program": "our DFT code", "energy_above_hull_meV_per_atom": 26, "magnetic_order": "none"}, "notes_on_the_results": {"notes": ["VASP then ran HSE06 on three of the defect's structures and on the perfect cell, with the atoms held. Those are the states that were stable in r²SCAN or might become so, and the hybrid hasn't tested any other charge. The valence-band top is the perfect cell's highest level, moved by r²SCAN's step from its k-point to the true top, and the gap of 2.3 eV is HSE06's by our DFT code.", "As the Fermi level rises through the gap, the defect's charge goes from +1 to 0, then −1. (+1/0) lies 0.98 eV above the valence-band top and 1.28 eV below the conduction-band bottom. (0/−1) lies 1.40 eV above the valence-band top and 0.86 eV below the conduction-band bottom.", "Counting from the valence-band top, the study from r²SCAN+rVV10's energies, in the same gap, has (+1/0) at 0.91 eV; (0/−1) at 1.35 eV.", "At a charge of +1, it has 2 Ge at 1.98 to 2.03 Å, where S had 2 Ge at 2.24 Å, and lies 0.8 Å off the site. At a charge of 0, with one unpaired electron and 45% of the atoms' spin on one Ge, it has 1 Ge at 1.80 Å, where S had 2 Ge at 2.24 Å (of which 1 Ge is now 2.52 Å away), and lies 0.7 Å off the site. At a charge of −1, it has 1 Ge at 1.78 Å, where S had 2 Ge at 2.24 Å (of which 1 Ge is now 2.76 Å away), and lies 0.9 Å off the site.", "The remaining notes are on the crystal's structure and ground state.", "The crystal lies 26 meV per atom above another structure of this formula, a measured one (COD 1528803) in space group I-42d, whose strongest bonds, judged by their lengths, form a three-dimensional network."], "on_the_method": {"known_error": "Twenty donors' levels were 0.13 eV from measured ones on average, but the eight deeper than 0.1 eV were 0.3 off and the worst 1.2."}}, "run_times": {"this_property": ["Our DFT code, r²SCAN single point, 2 runs (6 atoms): 6 s (64 k-points) and 7 s (288 k-points) on 4 vCPUs (AMD EPYC).", "Our DFT code, r²SCAN single point with band energies, 2 runs (6 atoms, 64 k-points): 7 s (bands at 21 k-points) and 8 s (bands at 67 k-points) on 4 vCPUs (AMD EPYC).", "Our DFT code, HSE06 single point with band energies (6 atoms, 98 k-points, bands at 4 k-points): 30 s on 16 vCPUs (AMD EPYC).", "Our DFT code, r²SCAN single point with band energies (6 atoms, 144 k-points, bands at 4 k-points): 6 s on 4 vCPUs (AMD EPYC).", "Our DFT code, r²SCAN DFPT Γ-point phonons, permittivity and Born charges with their ground state (6 atoms, 128 k-points, 432-point k-mesh for the density and further k-points of its own for the field's response): 29 s on 16 vCPUs (AMD EPYC).", "pydefect, finite-size charge corrections, 11 runs: 2 to 3 s each on 4 vCPUs (AMD EPYC), summing to 31 s.", "Its runs, timed or not, include those on the perfect crystal, and the semilocal search for the defect's structures."]}}